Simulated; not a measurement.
{"formula": "LaCuS2", "space_group": "P2_1/c", "property": "Seebeck coefficient against doping and temperature", "of": {"carriers": "holes"}, "method": {"name": "Boltzmann equation at a constant relaxation time, on r²SCAN's bands with spin–orbit coupling", "program": "The DFT code and BoltzTraP2 26.3.1"}, "notes": ["BoltzTraP2 interpolated the bands from 221 k-points that symmetry leaves distinct, and misses further points near the edges by about 1 meV.", "Each mass is that of one parabolic band with as many holes and the same conductivity or Seebeck coefficient.", "The values without an axis are for grains of all orientations side by side. In so low a symmetry the axes are the conductivity's principal ones, which are found anew at each doping and temperature.", "While one sign of carrier conducts, the coefficient depends on how the relaxation time changes with energy, and not on its length. The second set of values has scattering in proportion to the density of states, which in doped crystals missed measurements by more, nearly always falling short, and sometimes had the wrong sign.", "Doping only moves the Fermi level in the static crystal's bands, which is crude at 10²¹ per cm³. Phonon drag and polarons are left out, and whether the crystal can be so doped or so heated isn't calculated.", "The remaining notes are on the crystal's structure and ground state.", "A real form can lie above another if it is made at high pressure or temperature. DFT can also misrank two forms, as r²SCAN puts rutile above anatase, and hcp Co above bcc.", "r²SCAN puts Cu's and Ag's filled d levels too high, so such a compound's gap is typically 0.6 to 1.1 eV too narrow, and can close."], "caution": "Some of these results are doubtful; see the notes after them.", "values": {"net_doping_per_cm3": [1e+18, 1e+19, 1e+20, 1e+21], "seebeck_coefficient_microvolt_per_K": {"300 K": [468, 273, 106, 53], "600 K": [580, 384, 203, 98], "900 K": [667, 470, 281, 134]}, "seebeck_coefficient_with_scattering_by_density_of_states_microvolt_per_K": {"300 K": [410, 218, 56, -39], "600 K": [501, 304, 117, -24], "900 K": [569, 371, 178, 14]}, "seebeck_coefficient_by_axis_microvolt_per_K": {"best conducting": {"300 K": [464, 270, 99, 39], "600 K": [563, 366, 183, 76], "900 K": [644, 446, 256, 113]}, "second": {"300 K": [473, 278, 113, 91], "600 K": [581, 385, 201, 147], "900 K": [741, 543, 351, 175]}, "third": {"300 K": [483, 290, 138, 30], "600 K": [654, 458, 282, 73], "900 K": [659, 461, 270, 115]}}, "conductivity_over_relaxation_time_1e18_per_ohm_m_s": {"300 K": [0.042, 0.42, 3.7, 17], "600 K": [0.031, 0.31, 2.8, 15], "900 K": [0.021, 0.21, 1.9, 13]}, "conductivity_over_relaxation_time_by_axis_1e18_per_ohm_m_s": {"best conducting": {"300 K": [0.089, 0.87, 7.5, 25], "600 K": [0.06, 0.6, 5.1, 23], "900 K": [0.036, 0.36, 3.3, 19]}, "second": {"300 K": [0.025, 0.25, 2.3, 16], "600 K": [0.019, 0.19, 1.7, 14], "900 K": [0.013, 0.13, 1.3, 13]}, "third": {"300 K": [0.013, 0.13, 1.3, 11], "600 K": [0.014, 0.14, 1.4, 8.9], "900 K": [0.013, 0.13, 1.2, 7.2]}}, "undoped_seebeck_coefficient_microvolt_per_K": {"900 K": -57}, "undoped_seebeck_coefficient_with_scattering_by_density_of_states_microvolt_per_K": {"900 K": -9}, "undoped_seebeck_coefficient_by_axis_microvolt_per_K": {"best conducting": {"900 K": 312}, "second": {"900 K": -475}, "third": {"900 K": -77}}, "undoped_conductivity_over_relaxation_time_1e18_per_ohm_m_s": {"900 K": 0.00041}, "undoped_conductivity_over_relaxation_time_by_axis_1e18_per_ohm_m_s": {"best conducting": {"900 K": 0.00053}, "second": {"900 K": 0.00046}, "third": {"900 K": 0.00025}}, "undoped_carriers_of_each_sign_per_cm3": {"900 K": 9400000000000000.0}, "fermi_level_below_the_valence_band_top_eV": {"300 K": [-0.08, -0.01, 0.08, 0.24], "600 K": [-0.22, -0.1, 0.03, 0.21], "900 K": [-0.41, -0.23, -0.05, 0.17]}, "conductivity_mass_in_electron_masses": {"300 K": [0.66, 0.67, 0.76, 1.6], "600 K": [0.9, 0.91, 1.0, 1.8], "900 K": [1.4, 1.4, 1.5, 2.2]}, "seebeck_mass_in_electron_masses": {"300 K": [0.82, 0.82, 0.84, 1.8], "600 K": [0.98, 0.99, 1.1, 1.8], "900 K": [1.3, 1.3, 1.3, 1.7]}, "highest_power_factor_over_relaxation_time_1e10_W_per_m_K2_s": {"300 K": 4.9, "600 K": 15, "900 K": 23}, "doping_at_that_power_factor_per_cm3": {"300 K": 1e+21, "600 K": 1e+21, "900 K": 8e+20}, "seebeck_coefficient_at_that_power_factor_microvolt_per_K": {"300 K": 53, "600 K": 98, "900 K": 146}, "with_a_coefficient_of_at_least_100_microvolt_per_K": {"highest_power_factor_over_relaxation_time_1e10_W_per_m_K2_s": {"300 K": 4.5, "600 K": 15}, "doping_at_that_power_factor_per_cm3": {"300 K": 5e+19, "600 K": 9e+20}, "seebeck_coefficient_at_that_power_factor_microvolt_per_K": {"300 K": 147, "600 K": 100}}, "gap_of_these_bands_eV": 1.53}, "structure": {"cell": {"a": 6.618, "b": 7.311, "c": 6.929, "beta": 98.05}, "sites": [["La", "4e", 0.1898, 0.0534, 0.301], ["Cu", "4e", 0.4258, 0.6608, 0.4496], ["S", "4e", 0.092, 0.7261, 0.4984], ["S", "4e", 0.4156, 0.1173, 0.725]], "relaxed_in": "r²SCAN", "starting_structure": "a measured one from the Crystallography Open Database"}, "ground_state": {"method": "r²SCAN", "program": "dft", "energy_above_hull_meV_per_atom": 12, "magnetic_order": "none"}, "notes_on_the_results": {"notes": ["The bands have a gap of 1.53 eV, against a gap of 1.53 eV without spin–orbit coupling. r²SCAN puts empty f bands too low and filled ones too high, so these results would be unreliable if the narrow f bands of La lay near a band edge, which this calculation doesn't tell.", "Within 0.3 eV of their top, the valence bands have maxima at Γ (one valley) and at Γ (one valley, 0.17 eV lower).", "The undoped values hang on the gap, and the coefficient above all on the assumption that electrons and holes have the same relaxation time. At 900 K they hold only for a perfect crystal, since a real one's defects can outnumber so few carriers. At 300 and 600 K the gap is too wide for the sums to give them.", "The highest power factor is sought among the dopings of 10¹⁷ to 10²¹ per cm³ that give the coefficient the carriers' own sign, and leave the Fermi level within 0.5 eV of the gap. At 300 and 600 K it is still rising at one of those limits. At 300 and 600 K its coefficient is under 100 μV/K in size, so the carriers' own conduction of heat would leave a poor thermoelectric.", "The remaining notes are on the crystal's structure and ground state.", "The crystal lies 12 meV per atom above another structure of this formula, one from our own calculations in space group Pnma."], "on_the_method": {"known_error": "In our only tests with gaps over 1 eV in r²SCAN, on three oxides and TiCoSb, whose gaps reach 2.2 eV, it fell short of all 14 measured coefficients, typically by a third."}}, "run_times": {"this_property": ["r²SCAN+SOC single point with band energies, 3 runs (16 atoms, 36 k-points): from 45 s (bands at 44 k-points) to 95 s (bands at 121 k-points) on 16 vCPUs (AMD EPYC), summing to 3.4 min.", "BoltzTraP2, band interpolation and Boltzmann transport (16 atoms, 18 bands, 221 irreducible k-points): 5 s on 4 vCPUs (Intel Xeon).", "BoltzTraP2, band interpolation and search for valleys (16 atoms, 18 bands, 221 irreducible k-points): 2 s on 4 vCPUs (Intel Xeon).", "Together these used 55 vCPU-minutes."]}}